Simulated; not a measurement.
{"step": "Si2H6* → SiH3SiH2* + H*", "face": "ScSi(010)", "about": "Part of a network of reactions for the thermal atomic layer deposition of ScSi on itself. The slab was cut from the crystal at rev-vdW-DF2's lattice (a = 3.975, b = 9.870, c = 3.658 Å), and is 7.6 Å thick, with its lowest 50% of atoms held and Sc and Si outermost. In rev-vdW-DF2 it had the lowest surface energy of 26 endings of 9 low-index faces that aren't polar, each in its smallest cell, at chemical potentials midway between those of the film's equilibria with its two neighbouring solids. In rev-vdW-DF2's tests of this slab with Cl, CO and an adatom, a finer k-mesh than the energies' moved an energy of adsorption by up to 0.01 eV (0.6%), a wider cell (where the site was the same) by 0.007 eV (0.3%), and more held layers by 0.02 eV (1.1%), where the percentages are of those energies' mean size. Its low work function can bring the program's warning of density in the vacuum, but 7.5 Å more vacuum moved the energies of HN(CH₃)₂, CH₃ and Br by at most 0.001 eV (0.1% of their binding).", "method": "Plane-wave PAW DFT in our DFT code. rev-vdW-DF2 made the structures and vibrations, from starts that learned potentials proposed, and r²SCAN+rVV10, optB88-vdW and RPBE are single points on those structures. optB88-vdW is close kin to rev-vdW-DF2, so their agreement shows little, and RPBE has no dispersion, so it binds large fragments too weakly. A star marks what is adsorbed. Each fragment is alone in its cell on a clean face, where a film that grows is crowded and rough. Energies are electronic, with no zero-point energy unless they say so. The slab is Sc32Si32, with its lowest 32 atoms held, in a cell of 1.16 nm² by 25 Å, with a dipole correction. Its k-mesh is 2×2 shifted for structures and 3×3 for energies, which are extrapolated from a Gaussian smearing of 0.2 eV. Each energy had a search for lower electronic states. rev-vdW-DF2's also tested for a magnet, and the other methods have spin only where it found one. Wavenumbers are with the slab held still, so by the reduced mass the stretch of a bond to one of its atoms is too low, by up to about half where that atom is much the lighter. Reactants and products are each at their lowest found, and apart, from runs that aren't among those timed here. For a metal complex that any cycle doses, a whole silane, H2, O2, O3 and N2O, that is only among the forms in which it lands from the gas. Free molecules and solids were relaxed in rev-vdW-DF2 too, in cells and meshes of their own, and each method has one cutoff for them and the slab. Atoms count as bonded within 1.22 times the sum of their covalent radii plus 0.1 Å, and hollows of different stacking aren't told apart.", "search": "The learned potential PET-MAD began 18 scans and 40 guesses with the bonds half made, and refined the lowest, which it also tried at 24 other places. Another learned potential climbed from 32 copies of the lowest tops. DFT tried 4 of the lowest paths, and a lower one may exist. Moves between sites and conformers are taken to be faster than the step. One calculator jumped between all these structures, which is the likely cause of any warning on its trajectory's energy.", "known_errors": ["Against 15 barriers of small molecules on Ru, Rh, Ir and NiAl, derived from measurements (three are those of functionals that match molecular beams, one of them RPBE), the mean absolute error was 0.41 eV (46% of the mean size) in rev-vdW-DF2, 0.50 (55%) in r²SCAN+rVV10, 0.35 (39%) in optB88-vdW and 0.16 (18%) in RPBE. On average rev-vdW-DF2 put the 7 from the gas 0.56 eV (77%) too low, the 5 splittings on the surface 0.29 eV (31%) too low and the 3 recombinations 0.28 eV (22%) too high. In rev-vdW-DF2, 29 differences between them of over 0.2 eV (0.87 on average) were 58% off, and 86% had the right sign. So rev-vdW-DF2 missed our pass mark (0.2 eV and 25%, with differences under 50% off and 85% right in sign). RPBE met it. Trends between faces are barely tested. No measured case had a halogen, a precursor or a large ligand, or was on Mo or a silicide.", "A random 162 steps were searched again on PET-MAD alone, about three times as hard and from another seed. In rev-vdW-DF2 its top was over 0.1 eV lower (about 14% of a typical barrier) in 24, and that much higher in 11. Only 10 of the lower ones were converged saddles that lead to the products, and those were at most 0.5 eV lower.", "As a test of the program alone, VASP made r²SCAN+rVV10 single points on the same structures for 1099 steps of smaller fragments without spin. Its barriers differed from our DFT code's by a mean 0.004 eV (0.6% of their mean size), and by at most 0.03."], "outcome": "The top is a saddle that was converged on DFT's forces, with a negative curvature along its mode. DFT relaxations from its two sides gave the structures before and after it. Those could stop at 0.05 eV/Å, so either may be a shelf and no true minimum.", "top_above_the_reactants_eV": {"rev-vdW-DF2": 0.22, "r²SCAN+rVV10": 0.27, "optB88-vdW": 0.26, "RPBE": 0.26, "range": "0.05 eV, 20% of their mean size (0.05 eV without RPBE)"}, "top_above_the_free_molecule_eV": {"rev-vdW-DF2": -1.62, "r²SCAN+rVV10": -1.66, "optB88-vdW": -1.62, "RPBE": -0.7, "range": "0.96 eV, 69% of their mean size (0.04 eV without RPBE)", "signs": "agree"}, "reaction_energy_eV": {"rev-vdW-DF2": -0.35, "r²SCAN+rVV10": -0.36, "optB88-vdW": -0.38, "RPBE": -0.38, "range": "0.03 eV, 8% of their mean size (0.03 eV without RPBE)", "signs": "agree"}, "rates": {"about": "By transition-state theory, at kT/h over the highest in free energy of the top and the two sides, with no tunnelling, diffusion or count of equivalent paths. Where two fragments meet, a constant is per site, and is to be multiplied by both coverages. The adsorbate's atoms vibrate harmonically on a rigid slab, with imaginary modes and those under 50 cm⁻¹ raised to that, which understates the entropy of what is loosely bound.", "°C": [200, 300, 400], "forward": {"rev-vdW-DF2_zero_point_change_to_the_top_eV": -0.06, "rev-vdW-DF2_prefactor_over_the_top_at_300_°C_per_s": "8.8e+12", "log10_rate_constant_per_s": {"rev-vdW-DF2": [11.2, 11.5, 11.8], "r²SCAN+rVV10": [10.7, 11.1, 11.4], "optB88-vdW": [10.7, 11.1, 11.5], "RPBE": [10.7, 11.1, 11.4], "range": [0.5, 0.4, 0.4], "range_without_RPBE": [0.5, 0.4, 0.4]}}, "backward": {"rev-vdW-DF2_zero_point_change_to_the_top_eV": -0.05, "rev-vdW-DF2_prefactor_over_the_top_at_300_°C_per_s": "6.3e+12", "log10_rate_constant_per_s": {"rev-vdW-DF2": [7.2, 8.2, 8.9], "r²SCAN+rVV10": [6.6, 7.7, 8.5], "optB88-vdW": [6.4, 7.5, 8.4], "RPBE": [6.4, 7.5, 8.3], "range": [0.8, 0.7, 0.6], "range_without_RPBE": [0.8, 0.7, 0.5]}}, "from_the_gas": {"about": "Of an ideal gas that is trapped at every collision, and then either leaves or takes this step, on 15 sites a nm².", "collisions_per_site_and_s_at_10_Pa": [10000.0, 9300.0, 8600.0], "log10_chance_per_collision": {"rev-vdW-DF2": [0.0, 0.0, 0.0], "r²SCAN+rVV10": [0.0, 0.0, 0.0], "optB88-vdW": [0.0, 0.0, 0.0], "RPBE": [0.0, 0.0, 0.0], "range": [0.0, 0.0, 0.0], "range_without_RPBE": [0.0, 0.0, 0.0]}}}, "in_rev-vdW-DF2": {"apart": {"Si2H6*": "H to 1 Sc (×4); Si to 2 Sc", "H*": "H to 2 Sc", "SiH3SiH2*": "Si to 2 Sc (×2); H to 1 Sc (×3)"}, "along_the_path": {"before": {"eV_against_the_top_on_the_structures_mesh": -0.13, "parting_Si5–H7_Å": 1.69, "bonded": "Si to 2 Sc; H to 1 Sc (×4); Si to 2 Sc and 1 Si"}, "top": {"eV_against_the_top_on_the_structures_mesh": 0.0, "parting_Si5–H7_Å": 2.04, "bonded": "Si to 2 Sc; H to 1 Sc (×4); Si to 2 Sc and 1 Si"}, "after": {"eV_against_the_top_on_the_structures_mesh": -0.09, "parting_Si5–H7_Å": 2.63, "bonded": "Si to 2 Sc (×2); H to 1 Sc (×3); H to 2 Sc"}}, "at_the_top": {"bonds_to_the_slab_Å": {"Si1–Sc(s)": [3.13, 3.19], "H3–Sc(s)": [2.1], "H4–Sc(s)": [2.15], "Si5–Sc(s)": [2.79, 2.83], "Si5–Si(s)": [2.86], "H7–Sc(s)": [1.98], "H8–Sc(s)": [2.06]}, "own_bonds_Å": {"Si1–H2": 1.51, "Si1–H3": 1.55, "Si1–H4": 1.55, "Si1–Si5": 2.35, "Si5–H6": 1.52, "Si5–H8": 1.64}, "bader_charge_e": -1.28, "bader_charges_e": {"Si1": 1.56, "H2": -0.64, "H3": -0.71, "H4": -0.71, "Si5": 1.09, "H6": -0.64, "H7": -0.53, "H8": -0.69}, "work_function_eV": {"clean": 2.93, "with_it": 3.65}, "d_band_centre_of_the_bonded_atoms_when_clean_eV": 1.38, "largest_move_of_a_slab_atom_Å": 0.21, "wavenumbers_cm-1": "324i 81 128 145 182 218 384 437 448 512 555 569 663 675 706 1023 1079 1104 1165 1448 1801 1841 1961 2066", "structure_Å": "Si1 0.00 0.00 2.50; H2 -0.22 -0.32 3.96; H3 0.43 -1.43 2.08; H4 -1.48 0.18 2.10; Si5 1.42 1.82 2.04; H6 1.60 2.60 3.33; H7 -0.45 2.38 1.46; H8 2.90 1.13 2.12; Sc(s) -1.93 1.00 0.16; Sc(s) 0.85 -1.74 0.04; Si(s) 0.65 0.87 -0.55; Sc(s) 0.41 3.53 0.09; Sc(s) 3.31 1.00 0.11"}}, "run_times": ["a search for a fragment's poses with the learned potential PET-MAD (72 atoms): 265 s on 16 vCPUs (AMD EPYC).", "a search for a step's saddles with the learned potential PET-MAD (72 atoms): 480 s on 16 vCPUs (AMD EPYC).", "rev-vdW-DF2 search for a saddle and its ends in our DFT code, with the learned potential PET-MAD choosing the steps, 2 runs (72 atoms): 473 to 480 s each on 16 vCPUs (AMD EPYC, Intel Xeon).", "rev-vdW-DF2 relaxation of a slab in our DFT code (64 atoms): 66 s on 16 vCPUs (Intel Xeon).", "rev-vdW-DF2 single point on a slab in our DFT code, with a search for lower electronic states, 3 runs (64 to 72 atoms): 26 to 242 s each on 16 vCPUs (AMD EPYC, Intel Xeon).", "r²SCAN+rVV10 single point on a slab in our DFT code, with a search for lower electronic states, 2 runs (64 to 72 atoms): 99 to 262 s each on 16 vCPUs (AMD EPYC, Intel Xeon).", "optB88-vdW single point on a slab in our DFT code, with a search for lower electronic states, 2 runs (64 to 72 atoms): 34 to 40 s each on 16 vCPUs (AMD EPYC).", "RPBE single point on a slab in our DFT code, with a search for lower electronic states, 2 runs (64 to 72 atoms): 25 to 48 s each on 16 vCPUs (AMD EPYC, Intel Xeon).", "searches for saddles and their ends with a learned potential, and not DFT (72 atoms): 23 s on one shared H100.", "rev-vdW-DF2 force constants of an adsorbate by finite differences in our DFT code, 2 runs (72 atoms): 204 to 500 s each on 16 vCPUs (AMD EPYC, Intel Xeon)."]}